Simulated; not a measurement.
{"formula": "KCoTc2O8", "space_group": "P-3", "property": "magnetic ground state among collinear orders", "method": {"name": "r²SCAN+U (U = 2.3 eV on Co)", "program": "dft", "known_error": "On oxides and halides with a U in our tests, it told rightly whether a magnet has a net moment or is an antiferromagnet in 158 of 184, missed measured ordered moments by 0.3 μB on average, and gave an order to 10 of 11 that really have none. Its competing phases and elements may have used any of our builds. Put on one zero, their energies agreed within 0.13 meV per atom in nine of ten, but about one magnetic run in fifty ended in another state."}, "notes": ["The moments are spins alone, and a site's is that within a sphere whose radius is about 0.4 of its atom's shortest bond.", "A label such as O1 counts that element's sites, in the structure's order."], "caution": "Some of these results are doubtful; see the notes after them.", "structure": {"cell": {"a": 5.4, "c": 7.393}, "sites": [["K", "1a", 0, 0, 0], ["Co", "1b", 0, 0, 0.5], ["Tc", "2d", "1/3", "2/3", 0.2625], ["O", "2d", "1/3", "2/3", 0.03], ["O", "6g", 0.0657, 0.3311, 0.3352]], "relaxed_in": "r²SCAN+U (U = 2.3 eV on Co)", "starting_structure": "a calculated one from the Alexandria database"}, "values": {"magnetic_order": "ferromagnetic", "kind_of_order_is_decided_in_this_method": true, "net_moment_μB_per_formula_unit": 2.0, "magnetisation_T": 0.12, "site_moments_μB": {"Co": 2.49, "Tc": -0.17, "O1": -0.03}, "spin_polarisation_at_fermi_level_percent": -100, "whole_band_gap_of_the_insulating_spin_eV": 2.88, "list_of_orders": [{"order": "parallel spins", "energy_meV_per_magnetic_atom": 0}, {"order": "spins opposed in none of the Co–Co pairs at 5.40 Å and all at 7.39 Å", "energy_meV_per_magnetic_atom": 9.4}, {"order": "spins opposed in 2/3 of the Co–Co pairs at 5.40 Å and all at 7.39 Å", "energy_meV_per_magnetic_atom": 59}, {"order": "spins opposed in 2/3 of the Co–Co pairs at 5.40 Å and none at 7.39 Å", "energy_meV_per_magnetic_atom": 63}]}, "ground_state": {"method": "r²SCAN+U", "program": "dft", "energy_above_hull_meV_per_atom": 74}, "notes_on_the_results": {"notes": ["By their coarse meshes of k-points, the list's energies can be several meV off.", "The polarisation is averaged over about 0.1 eV, and is negative since it favours the minority spin.", "The pairs that O bridges at over 140° are Co–O–Tc at 3.58 Å (142°), all opposed.", "No state is clearly lower than this one, of those found from 14 collinear starts. The list's distances and energies, per Co, are from rougher runs with fewer k-points, on the structure relaxed from parallel spins. The list leaves out the state without moments, which lies at +1783.", "The Co ions lie on a symmetry axis and, by a rough count from the net moment, may have their d level partly filled. Uniform strains that split it led to no clearly lower state, but no run started from a Jahn–Teller distortion that alternates from ion to ion. So r²SCAN+U could have missed a gap that needs such a distortion, or an order of the orbitals or charges.", "The electrons with a U may settle in several states, and this is the lowest that a search found in this cell.", "The ground state's Fermi level lies about 0.3 eV above a gap of about 1.8 eV, with 1 electron between them for every 12 atoms. It is a half-metal, with its gap in the majority spin.", "The crystal comes out as a metal with its U, which suits insulators: a U favours moments, and an order of charges or orbitals that would open a gap can be missed."]}}